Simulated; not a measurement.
{"material": "amorphous Hf₃₉Al₃₈Zr₂₃ oxide", "family": "amorphous high-κ oxides", "design": {"base": "Hf", "second": "Zr", "second_percent": 23, "third": "Al", "third_percent": 38, "fourth": null, "fourth_percent": 0, "nitrogen": 0}, "nominal_atomic_percent": {"Al": 13.52, "Hf": 13.88, "O": 64.41, "Zr": 8.19}, "method": "One cell of this glass, which learned potentials quenched from the melt and DFT then relaxed. One cell's values scatter about the glass's. Springs kept the hot anions from pairing. So fast a quench leaves more disorder than a real glass has, and the composition may really crystallise or unmix. VASP then calculated the cells in r²SCAN+rVV10 at one k-point, without spin. A cell counts as relaxed if no force is over 0.15 eV/Å. A learned potential proposes how the ions follow a strain or a field, and directions in which it slides are pinned. That can leave one cell's modulus a fifth too high. The moduli are Voigt's averages, an upper bound. Neighbours are counted within 1.32 times the cation's usual distance to its three nearest anions, and their means are over the cations. The mean bond length averages each kind of bond's median. The formation energy is from the elements' crystals and molecules, whose runs had their own cutoff and k-meshes, with no correction. The electrons' responses are plain r²SCAN's. The spectrum is of independent electrons on a finer mesh, with the empty bands raised by HSE06's shift. Tauc's line is fitted where α is 30,000 to 200,000 per cm, and no gap is given where it ends well below the cells' lowest transitions. The index is at 633 nm, from ε∞ in a finite field, with that spectrum's dispersion.", "check_against_measurements": {"summary": "Against measurements on dense films and bulk glasses of oxides and oxynitrides, this method's mean error, and its root-mean-square error in a change, were: density 1% low and 5% (45 cases); Young's modulus 18% low and 21% (29 cases); index 1% high and 3% (34 cases); dielectric constant κ 3% low and 37% (76 cases); Tauc gap 13% low and 23% (31 cases, and 1 with no value). Over amorphous materials of all sorts, they were 1% high and 2% for 50 bond lengths, and 1% high and 13% for 53 coordination numbers. No formation energy or thermal conductivity was compared.", "properties": {"density": {"bar": "met", "least_change_taken_as_resolved": "12%"}, "Young's modulus": {"bar": "missed, with an error in a change of 21% (23% among films), against a bar of 11% and 64% for predicting no change", "least_change_taken_as_resolved": "26%"}, "refractive index": {"bar": "missed, with an error in a change of 4.1% among films, against a bar of 3.5% and 19% for predicting no change", "least_change_taken_as_resolved": "7%"}, "dielectric constant κ": {"bar": "missed, with an error in a change of 37% (45% among films), against a bar of 15% and 90% for predicting no change", "least_change_taken_as_resolved": "57%"}, "Tauc gap": {"bar": "missed, with an error in a change of 23%, against a bar of 9% and 39% for predicting no change", "least_change_taken_as_resolved": "26%"}, "mean bond length": {"bar": "missed, with an error in a change of 2.7% among films, against a bar of 2% and 22% for predicting no change", "least_change_taken_as_resolved": "4%"}, "mean coordination number": {"bar": "missed, with an error in a change of 13% (15% among films), against a bar of 10% and 69% for predicting no change", "least_change_taken_as_resolved": "17%"}}}, "atoms_in_the_cell": {"Al": 14, "Hf": 14, "O": 65, "Zr": 8}, "density_g_per_cm3": 6.372, "youngs_modulus_gpa": 141.939, "mean_coordination": 5.694, "mean_bond_length_angstrom": 2.021, "formation_energy_ev_per_atom": -3.513, "static_dielectric_constant": 14.734, "refractive_index": 1.967, "tauc_gap_ev": 5.592, "bulk_modulus_gpa": 108.299, "shear_modulus_gpa": 55.377, "electronic_dielectric_constant": 3.77, "hse06_gap_between_levels_at_gamma_ev": 5.62, "failures": [], "structure_from_the_learned_potential": {"cubic_cell_side_angstrom": 10.668, "positions_angstrom": {"Al": [[7.76, 5.379, 7.889], [4.063, 2.591, 8.356], [2.846, 9.657, 0.344], [2.482, 0.197, 6.85], [2.493, 6.807, 10.638], [5.959, 9.825, 0.692], [1.054, 9.132, 8.496], [5.448, 7.013, 9.167], [4.734, 9.989, 8.614], [5.992, 7.745, 6.72], [7.709, 6.075, 4.984], [8.231, 0.531, 9.975], [9.761, 9.703, 1.508], [2.976, 6.869, 2.557]], "Hf": [[5.947, 4.129, 3.301], [4.176, 4.504, 5.98], [7.552, 6.922, 1.522], [5.478, 8.748, 3.668], [9.717, 0.487, 6.937], [2.904, 8.074, 5.516], [9.139, 3.355, 5.287], [0.061, 6.639, 3.409], [9.192, 3.823, 2.224], [7.367, 1.031, 3.19], [8.613, 8.815, 4.349], [10.309, 4.478, 9.851], [6.853, 2.146, 7.876], [2.072, 6.184, 8.004]], "O": [[3.1, 4.244, 7.957], [7.938, 4.526, 3.895], [2.464, 2.887, 1.725], [3.227, 9.622, 7.824], [10.597, 2.301, 6.288], [2.987, 1.817, 7.077], [9.717, 0.367, 0.152], [8.343, 4.941, 6.316], [1.455, 7.831, 6.939], [5.744, 2.118, 3.877], [5.789, 8.59, 8.273], [1.806, 5.602, 3.028], [2.54, 8.134, 1.218], [2.242, 10.03, 5.359], [7.282, 9.753, 10.224], [5.853, 0.54, 1.764], [7.129, 1.846, 10.088], [7.24, 7.301, 3.536], [10.542, 4.216, 3.895], [9.397, 5.935, 2.093], [8.59, 4.458, 0.274], [6.451, 5.293, 1.689], [2.098, 3.981, 5.687], [4.876, 8.609, 5.708], [0.906, 0.17, 7.605], [4.166, 7.213, 3.755], [2.505, 2.381, 9.662], [9.47, 6.857, 4.841], [1.415, 7.591, 9.416], [4.004, 10.054, 3.301], [7.533, 7.704, 5.982], [10.082, 8.469, 2.885], [7.421, 2.817, 1.932], [6.796, 6.964, 10.259], [3.954, 3.981, 3.953], [7.995, 1.972, 6.207], [1.547, 5.222, 10.32], [9.169, 8.187, 0.508], [2.407, 1.542, 3.826], [4.914, 3.56, 9.7], [6.159, 6.208, 7.725], [7.461, 3.872, 8.692], [10.66, 3.149, 1.003], [10.612, 2.628, 9.152], [9.011, 6.187, 8.868], [5.883, 5.316, 5.042], [3.758, 6.668, 9.339], [3.499, 6.353, 6.476], [9.88, 9.154, 8.329], [1.512, 10.154, 10.008], [6.021, 8.408, 1.701], [8.342, 10.101, 2.459], [4.935, 3.256, 1.528], [1.795, 8.02, 3.777], [9.036, 2.12, 3.651], [8.199, 0.551, 8.223], [0.484, 0.078, 2.046], [9.681, 10.098, 5.352], [2.828, 0.42, 1.354], [5.166, 1.008, 8.398], [4.485, 9.654, 10.349], [5.284, 3.161, 7.009], [0.504, 4.877, 7.925], [3.532, 5.849, 1.15], [6.886, 10.051, 4.433]], "Zr": [[4.146, 1.602, 2.562], [1.361, 3.006, 7.616], [8.53, 8.126, 9.344], [0.977, 1.381, 0.31], [1.943, 10.254, 3.342], [1.875, 3.625, 3.751], [3.309, 3.977, 0.287], [6.68, 3.635, 0.14]]}}, "structure_relaxed_by_dft": {"cubic_cell_side_angstrom": 10.659, "positions_angstrom": {"Al": [[7.754, 5.375, 7.88], [4.051, 2.599, 8.359], [2.83, 9.654, 0.339], [2.498, 0.205, 6.829], [2.492, 6.799, 10.633], [5.946, 9.815, 0.692], [1.072, 9.13, 8.474], [5.444, 7.005, 9.163], [4.721, 9.984, 8.614], [5.999, 7.752, 6.72], [7.701, 6.07, 4.977], [8.207, 0.53, 9.971], [9.758, 9.697, 1.506], [2.977, 6.866, 2.559]], "Hf": [[5.939, 4.117, 3.296], [4.167, 4.491, 5.971], [7.55, 6.923, 1.515], [5.481, 8.738, 3.667], [9.707, 0.49, 6.943], [2.911, 8.059, 5.513], [9.125, 3.349, 5.281], [0.066, 6.623, 3.398], [9.175, 3.822, 2.218], [7.36, 1.03, 3.19], [8.62, 8.808, 4.336], [10.296, 4.463, 9.842], [6.837, 2.143, 7.873], [2.069, 6.173, 7.999]], "O": [[3.097, 4.243, 7.938], [7.926, 4.51, 3.893], [2.453, 2.878, 1.73], [3.212, 9.621, 7.827], [10.591, 2.296, 6.268], [2.993, 1.828, 7.06], [9.693, 0.369, 0.159], [8.342, 4.942, 6.309], [1.458, 7.832, 6.942], [5.744, 2.106, 3.885], [5.774, 8.587, 8.273], [1.812, 5.591, 3.02], [2.531, 8.131, 1.221], [2.267, 10.013, 5.35], [7.273, 9.735, 10.222], [5.85, 0.534, 1.768], [7.106, 1.845, 10.077], [7.239, 7.296, 3.53], [10.525, 4.22, 3.887], [9.384, 5.93, 2.084], [8.575, 4.453, 0.272], [6.459, 5.284, 1.694], [2.079, 4.002, 5.681], [4.879, 8.604, 5.706], [0.919, 0.182, 7.573], [4.167, 7.206, 3.761], [2.512, 2.39, 9.656], [9.459, 6.84, 4.824], [1.424, 7.592, 9.413], [4.003, 10.043, 3.29], [7.531, 7.701, 5.969], [10.097, 8.463, 2.875], [7.406, 2.808, 1.934], [6.798, 6.95, 10.245], [3.948, 3.944, 3.946], [7.994, 1.964, 6.205], [1.544, 5.216, 10.309], [9.168, 8.183, 0.51], [2.391, 1.53, 3.837], [4.907, 3.572, 9.684], [6.162, 6.211, 7.719], [7.467, 3.868, 8.68], [10.653, 3.163, 0.997], [10.596, 2.609, 9.143], [9.003, 6.186, 8.861], [5.874, 5.31, 5.032], [3.757, 6.653, 9.332], [3.495, 6.342, 6.474], [9.88, 9.169, 8.316], [1.502, 10.162, 9.991], [6.017, 8.398, 1.698], [8.341, 10.082, 2.471], [4.93, 3.247, 1.525], [1.799, 8.002, 3.775], [9.032, 2.12, 3.641], [8.179, 0.548, 8.222], [0.481, 0.093, 2.04], [9.676, 10.092, 5.354], [2.822, 0.418, 1.358], [5.149, 1.011, 8.398], [4.471, 9.649, 10.348], [5.281, 3.168, 7.009], [0.496, 4.867, 7.93], [3.535, 5.849, 1.152], [6.882, 10.036, 4.432]], "Zr": [[4.137, 1.599, 2.584], [1.351, 3.0, 7.594], [8.538, 8.126, 9.328], [0.967, 1.383, 0.317], [1.941, 10.229, 3.336], [1.862, 3.611, 3.747], [3.308, 3.968, 0.296], [6.668, 3.641, 0.144]]}}, "run_times": ["melt and quench on the learned potential PET-MAD-S 1.6 (with VASP's single points, to correct its pressure), 6 runs (96 to 104 atoms): 6,389 to 7,214 s each on 4 vCPUs (AMD EPYC).", "r²SCAN+rVV10 relaxation in VASP, 6 runs (96 to 104 atoms): 218 to 773 s each on 16 vCPUs (AMD EPYC, Intel Xeon).", "r²SCAN response to a field in VASP, 4 runs (101 to 104 atoms): 828 to 1,906 s each on 16 vCPUs (AMD EPYC, Intel Xeon).", "r²SCAN+rVV10 force constants in VASP, 4 runs (101 to 104 atoms): 491 to 774 s each on 16 vCPUs (AMD EPYC).", "r²SCAN+rVV10 elastic constants in VASP, 6 runs (96 to 104 atoms): 729 to 1,468 s each on 16 vCPUs (AMD EPYC, Intel Xeon).", "HSE06 levels in VASP, 4 runs (101 to 104 atoms): 142 to 262 s each on 16 vCPUs (AMD EPYC, Intel Xeon).", "r²SCAN optical spectrum in VASP, 4 runs (101 to 104 atoms): 439 to 1,063 s each on 16 vCPUs (AMD EPYC, Intel Xeon)."]}